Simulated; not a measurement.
{"formula": "Na2(OH)I", "space_group": "P2_1/m", "property": "band gap", "method": {"name": "HSE06, without phonons or spin–orbit coupling, but for the values that name the coupling", "program": "dft", "known_error": "In our tests on 150 semiconductors to which it gave 1 to 4 eV, HSE06 missed the measured gap by 0.3 eV on average, and was up to about 1 eV too narrow in ionic ones."}, "notes": ["The change that spin–orbit coupling makes to the gap is from HSE06 made self-consistent with it.", "In our tests on 16 gaps under 4 eV, HSE06 with the coupling was 0.2 eV narrower than measured on average, and it can be 1 eV narrower in an ionic crystal."], "structure": {"cell": {"a": 6.59, "b": 3.919, "c": 7.857, "beta": 108.14}, "sites": [["Na", "2e", 0.1811, 0.25, 0.4743], ["Na", "2e", 0.1862, 0.25, 0.8593], ["O", "2e", 0.8305, 0.25, 0.3333], ["H", "2e", 0.6765, 0.25, 0.2958], ["I", "2e", 0.6796, 0.25, 0.7975]], "relaxed_in": "r²SCAN", "starting_structure": "a calculated one, made by putting other elements into a structure from the Materials Project or the Crystallography Open Database and relaxing it with the learned potential PET-OMat"}, "values": {"band_gap_eV": 3.87, "gap_type": "direct", "valence_top_at": "Γ", "conduction_bottom_at": "Γ", "least_direct_gap_eV": 3.87, "band_gap_with_spin_orbit_eV": 3.76, "least_direct_gap_with_spin_orbit_eV": 3.76}, "ground_state": {"method": "r²SCAN", "program": "dft", "energy_above_hull_meV_per_atom": 11, "band_gap_eV": 3.49, "band_gap_with_spin_orbit_eV": 3.4, "magnetic_order": "none"}, "run_times": {"this_property": ["HSE06 single point with band energies (10 atoms, 45 k-points, bands at 3 k-points): 8 s on 16 vCPUs (AMD EPYC).", "HSE06 single point (10 atoms, 30 k-points): 14 s on 16 vCPUs (Intel Xeon).", "HSE06+SOC single point (10 atoms, 30 k-points): 25 s on 16 vCPUs (AMD EPYC).", "Together these used 13 vCPU-minutes."]}}